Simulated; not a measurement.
{"formula": "As2Te2O9", "space_group": "Cc", "property": "electric field gradients and quadrupole couplings", "method": {"name": "r²SCAN", "program": "dft", "known_error": "In our tests on 74 crystals, 83 quadrupole couplings of various elements lay typically 10% from the measured ones, and within 25% four times in five, though small ones can be far off."}, "notes": ["The gradients are for atoms at rest. Vzz is the tensor's principal value of largest size. A coupling is the size of eQVzz/h, for the isotope's tabulated quadrupole moment Q (Stone, IAEA, INDC(NDS)-0833, 2021). A site's number counts its element's sites in the structure's order.", "Spin–orbit coupling is left out, which can move the gradients at and beside Te. In our tests it moved some heavy elements' by next to nothing, and Bi's in Bi₂Se₃ by over half.", "The remaining notes are on the crystal's structure and ground state.", "The gap in r²SCAN is typically 20 to 30% too narrow, by our tests."], "structure": {"cell": {"a": 5.562, "b": 14.016, "c": 9.927, "beta": 104.42}, "sites": [["As", "4a", 0, 0.0935, 0], ["As", "4a", 0.0626, 0.1878, 0.586], ["Te", "4a", 0.0276, 0.4645, 0.0559], ["Te", "4a", 0.2635, 0.2079, 0.2923], ["O", "4a", 0.0128, 0.1951, 0.4107], ["O", "4a", 0.0156, 0.2067, 0.9474], ["O", "4a", 0.0345, 0.294, 0.6602], ["O", "4a", 0.0881, 0.0924, 0.1769], ["O", "4a", 0.1932, 0.02, 0.9412], ["O", "4a", 0.2073, 0.4481, 0.4397], ["O", "4a", 0.3555, 0.1456, 0.6459], ["O", "4a", 0.3607, 0.3893, 0.1312], ["O", "4a", 0.483, 0.1121, 0.391]], "relaxed_in": "r²SCAN", "starting_structure": "a guess, made by putting other elements into another crystal's structure, and relaxing or resizing it with learned potentials"}, "values": {"sites": {"As1": {"Vzz_1e21_V_per_m2": 2.64, "asymmetry": 0.76, "Vzz_axis": "at 75° to its shortest bond (to O)", "isotope": "75As", "quadrupole_coupling_size_MHz": 19.9, "highest_NQR_line_MHz": 10.8}, "As2": {"Vzz_1e21_V_per_m2": -4.74, "asymmetry": 0.49, "Vzz_axis": "at 25° to its shortest bond (to O)", "isotope": "75As", "quadrupole_coupling_size_MHz": 35.7, "highest_NQR_line_MHz": 18.5}, "Te1": {"Vzz_1e21_V_per_m2": -37.4, "asymmetry": 0.19}, "Te2": {"Vzz_1e21_V_per_m2": -35.3, "asymmetry": 0.19}, "O1": {"Vzz_1e21_V_per_m2": 14.0, "asymmetry": 0.44, "isotope": "17O", "quadrupole_coupling_size_MHz": 8.67, "highest_NQR_line_MHz": 2.51}, "O2": {"Vzz_1e21_V_per_m2": 13.8, "asymmetry": 0.36, "isotope": "17O", "quadrupole_coupling_size_MHz": 8.55, "highest_NQR_line_MHz": 2.5}, "O3": {"Vzz_1e21_V_per_m2": 13.2, "asymmetry": 0.52, "isotope": "17O", "quadrupole_coupling_size_MHz": 8.17, "highest_NQR_line_MHz": 2.34}, "O4": {"Vzz_1e21_V_per_m2": 13.2, "asymmetry": 0.53, "isotope": "17O", "quadrupole_coupling_size_MHz": 8.17, "highest_NQR_line_MHz": 2.34}, "O5": {"Vzz_1e21_V_per_m2": 13.7, "asymmetry": 0.41, "isotope": "17O", "quadrupole_coupling_size_MHz": 8.46, "highest_NQR_line_MHz": 2.46}, "O6": {"Vzz_1e21_V_per_m2": 13.6, "asymmetry": 0.61, "isotope": "17O", "quadrupole_coupling_size_MHz": 8.45, "highest_NQR_line_MHz": 2.38}, "O7": {"Vzz_1e21_V_per_m2": 13.3, "asymmetry": 0.55, "isotope": "17O", "quadrupole_coupling_size_MHz": 8.25, "highest_NQR_line_MHz": 2.35}, "O8": {"Vzz_1e21_V_per_m2": 14.9, "asymmetry": 0.26, "isotope": "17O", "quadrupole_coupling_size_MHz": 9.2, "highest_NQR_line_MHz": 2.72}, "O9": {"Vzz_1e21_V_per_m2": 16.5, "asymmetry": 0.5, "isotope": "17O", "quadrupole_coupling_size_MHz": 10.2, "highest_NQR_line_MHz": 2.92}}}, "ground_state": {"method": "r²SCAN", "program": "dft", "energy_above_hull_meV_per_atom": 9, "magnetic_order": "none"}, "notes_on_the_results": {"notes": ["By Löwdin's projections, As1's p orbital along the axis of Vzz holds 0.65 electrons, and the two across it 0.66 each on average; As2's p orbital along the axis of Vzz holds 0.67 electrons, and the two across it 0.65 each on average. These counts move charge from anions to cations, so they compare only between sites with like neighbours, and to about 0.03 electron. In our tests an imbalance of under 0.2 electron followed the gradient poorly."]}, "run_times": {"this_property": ["r²SCAN single point with electric field gradients (26 atoms, 120 k-points): 21 s on 16 vCPUs (AMD EPYC).", "r²SCAN single point (26 atoms, 120 k-points): 31 s on 16 vCPUs (AMD EPYC).", "Together these used 14 vCPU-minutes."]}}